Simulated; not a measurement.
{"formula": "SrVSeO6", "space_group": "P-31c", "property": "a calculation that gave no result", "of": {"calculation": "magnetocrystalline anisotropy", "settings": {"functional": "r2SCAN", "self-consistent": false}}, "method": {"name": "magnetocrystalline anisotropy, for the crystal as relaxed in r²SCAN", "program": "dft"}, "notes": ["The remaining notes are on the crystal's structure and ground state.", "r²SCAN can choose the wrong magnetic order, or give one to a crystal that really has none."], "caution": "The crystal's structure or ground state is in some doubt; see the notes after the results.", "structure": {"cell": {"a": 4.994, "c": 10.672}, "sites": [["Sr", "2b", 0, 0, 0], ["V", "2c", "1/3", "2/3", 0.25], ["Se", "2d", "2/3", "1/3", 0.25], ["O", "12i", 0.0154, 0.3994, 0.6518]], "relaxed_in": "r²SCAN", "starting_structure": "a calculated one from the Alexandria database"}, "ground_state": {"method": "r²SCAN", "program": "dft", "energy_above_hull_meV_per_atom": 147, "magnetic_order": "antiferromagnetic"}, "notes_on_the_results": {"notes": ["The anisotropy is not settled, since second variation couldn't be solved, and self-consistent runs alone aren't made for an order of so low a symmetry. The finest k-mesh has 32 points, with a smearing of 0.05 eV.", "The remaining notes are on the crystal's structure and ground state.", "Without a U, the gap in r²SCAN of a compound with moments on an open d shell can be several times too narrow."]}, "run_times": {"this_calculation": ["r²SCAN single point with force-theorem magnetic anisotropy, stopped by an error (36 atoms, 32 k-points, spin-polarised): 81 s on 16 vCPUs (AMD EPYC).", "r²SCAN single point (36 atoms, 32 k-points, spin-polarised): 29 s on 16 vCPUs (AMD EPYC).", "pymatgen, Ewald sums of magnetic dipoles: 1 s on 4 vCPUs (AMD EPYC).", "Together these used 29 vCPU-minutes."]}}